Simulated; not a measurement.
{"formula": "MgGa2Se2S2", "space_group": "R-3m", "property": "point defect", "of": {"defect": "Mg on Ga's site"}, "method": {"name": "HSE06 supercell at one k-point, with the atoms held where r²SCAN+rVV10 left them after a search in PBEsol, and corrected for its size", "program": "VASP 6.6.1, with our DFT code for the band gap and the permittivities, and pydefect 0.10.1 for the correction", "known_error": "This sort of defect wasn't checked systematically, but donors' levels deeper than 0.1 eV were 0.3 eV from measured ones on average, and anion vacancies' 0.5 eV; it binds localised holes less deeply than our study in r²SCAN, by up to 2 eV in the widest gaps."}, "notes": ["Charges from +1 to −1 were calculated, in a supercell of 49 atoms whose images lie 10.1 Å apart. There, at one mean-value k-point, away from Γ, VASP relaxed ten defect structures with PBEsol, and then, with r²SCAN+rVV10, the best at each charge that the defect held. A relaxation stops, often at its first step in the second functional, once it is predicted to gain under 4 meV more in the first or 8 meV in the second, and that gain is counted. One that runs out of steps may have up to 50 meV left. The size correction (after Kumagai and Oba) uses a static permittivity of 6.6 to 10.4 by axis.", "This Mg has no valence electron left to give once the defect's charge is −1, so at +1 the further holes are on the host's atoms. Only the nearest neighbours are listed, so longer bonds may be left out.", "The remaining notes are on the crystal's structure and ground state.", "The gap in r²SCAN+rVV10 is typically 20 to 30% too narrow, by our tests."], "structure": {"cell": {"a": 3.806, "c": 37.604}, "sites": [["Mg", "3a", 0, 0, 0], ["Ga", "6c", 0, 0, 0.2401], ["Se", "6c", 0, 0, 0.1227], ["S", "6c", 0, 0, 0.2982]], "relaxed_in": "r²SCAN+rVV10", "starting_structure": "a calculated one, made by putting other elements into a structure from the Materials Project or the Crystallography Open Database and relaxing it with the learned potential PET-OMat"}, "values": {"host_band_gap_eV": 2.38, "stable_charges": [1, -1], "transition_levels": [{"charges": "+1/-1", "above_valence_band_eV": 0.75, "below_conduction_band_eV": 1.63}]}, "ground_state": {"method": "r²SCAN+rVV10", "program": "our DFT code", "energy_above_hull_meV_per_atom": 0, "magnetic_order": "none"}, "notes_on_the_results": {"notes": ["VASP then ran HSE06 on four of the defect's structures and on the perfect cell, with the atoms held. Those are the states that were stable in r²SCAN or might become so, and the hybrid hasn't tested any other charge. The valence-band top is the perfect cell's highest level, moved by r²SCAN's step from its k-point to the true top, and the gap of 2.4 eV is HSE06's by our DFT code.", "As the Fermi level rises through the gap, the defect's charge goes from +1 to −1. (+1/−1) lies 0.75 eV above the valence-band top and 1.63 eV below the conduction-band bottom. It takes more than one electron at once (negative U), and there the charge 0 lies 0.41 eV higher.", "Counting from the valence-band top, the study from r²SCAN+rVV10's energies, in the same gap, has (+1/0) at 0.53 eV; (0/−1) at 0.62 eV. That study's energy at a charge of 0 isn't plain r²SCAN's, whose self-interaction tends to spread a carrier. The trapped hole's energy is taken from its orbital, as calculated in the same structure without that carrier.", "At a charge of −1, it has 1 S at 2.30 Å and 3 Se at 2.58 Å, where Ga had 1 S at 2.18 Å and 3 Se at 2.46 Å. At a charge of +1, it has 1 S at 2.45 Å and 3 Se at 2.54 Å, where Ga had 1 S at 2.18 Å and 3 Se at 2.46 Å, and lies 0.4 Å off the site, and 2 S atoms have moved 0.8 to 1.0 Å off their sites, and two S have formed a bond of 2.12 Å.", "With self-interaction taken out, the study in r²SCAN traps a hole 0.62 eV from the valence-band top, at a charge of 0. Methods can differ by half an eV or more on such a carrier, even on one structure."]}, "run_times": {"this_property": ["Our DFT code, r²SCAN single point, 2 runs (7 atoms): 6 s (100 k-points) and 8 s (256 k-points) on 4 vCPUs (AMD EPYC).", "Our DFT code, r²SCAN single point with band energies, 2 runs (7 atoms, 100 k-points): 6 s (bands at 3 k-points) and 10 s (bands at 59 k-points) on 4 vCPUs (AMD EPYC).", "Our DFT code, HSE06 single point with band energies (7 atoms, 100 k-points, bands at 2 k-points): 6.7 min on 16 vCPUs (AMD EPYC).", "Our DFT code, r²SCAN single point with band energies (7 atoms, 128 k-points, bands at 4 k-points): 10 s on 4 vCPUs (Intel Xeon).", "Our DFT code, r²SCAN DFPT Γ-point phonons, permittivity and Born charges with their ground state (7 atoms, 98 k-points, further k-points of its own for the field's response): 14 s on 16 vCPUs (AMD EPYC).", "pydefect, finite-size charge corrections, 14 runs: 2 to 3 s each on 4 vCPUs (AMD EPYC), summing to 29 s.", "Its runs, timed or not, include those on the perfect crystal, and the semilocal search for the defect's structures."]}}